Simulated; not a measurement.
{"formula": "Cd2TcI8", "space_group": "C2/m", "property": "electric field gradients and quadrupole couplings", "method": {"name": "r²SCAN+rVV10", "program": "dft", "known_error": "In our tests on 74 crystals, none a known magnet or with a U, 83 quadrupole couplings lay typically 10% from the measured ones, but small ones can be far off, and in four salts with nearly degenerate d orbitals Fe's Mössbauer splittings were mostly 1.6 to 3 times too large."}, "notes": ["The gradients are for atoms at rest. Vzz is the tensor's principal value of largest size. A coupling is the size of eQVzz/h, for the isotope's tabulated quadrupole moment Q (Stone, IAEA, INDC(NDS)-0833, 2021). A site's number counts its element's sites in the structure's order.", "Spin–orbit coupling is left out, which can move the gradients at and beside I. In our tests it moved some heavy elements' by next to nothing, and Bi's in Bi₂Se₃ by over half.", "The gradients are those of the magnetic state, whose order, uneven filling of the orbitals or slight distortion can give a site a gradient or an asymmetry that the structure's symmetry forbids. Where it makes a site's atoms differ, the largest is given. An NQR line leaves out the hyperfine field of that order, which would split it.", "The remaining notes are on the crystal's structure and ground state.", "Without a U, the gap in r²SCAN+rVV10 of a compound with moments on an open d shell can be several times too narrow.", "With spin–orbit coupling a gap in r²SCAN+rVV10 is usually too narrow, so it needn't be nearer the real one than the gap without.", "r²SCAN+rVV10 can choose the wrong magnetic order, or give one to a crystal that really has none."], "caution": "Some of these results are doubtful; see the notes after them.", "values": {"sites": {"Cd": {"Vzz_1e21_V_per_m2": 7.25, "asymmetry": 0.64}, "Tc": {"Vzz_1e21_V_per_m2": 1.31, "asymmetry": 0.6, "isotope": "99Tc", "quadrupole_coupling_size_MHz": 4.09, "highest_NQR_line_MHz": 0.662}, "I1": {"Vzz_1e21_V_per_m2": -48.8, "asymmetry": 0.86, "Vzz_axis": "along b", "isotope": "127I", "quadrupole_coupling_size_MHz": 811, "highest_NQR_line_MHz": 220}, "I2": {"Vzz_1e21_V_per_m2": 43.4, "asymmetry": 0.03, "Vzz_axis": "towards a neighbouring Cd", "isotope": "127I", "quadrupole_coupling_size_MHz": 722, "highest_NQR_line_MHz": 217}, "I3": {"Vzz_1e21_V_per_m2": -40.6, "asymmetry": 0.88, "Vzz_axis": "at 90° to its shortest bond (to Tc)", "isotope": "127I", "quadrupole_coupling_size_MHz": 675, "highest_NQR_line_MHz": 182}}}, "structure": {"cell": {"a": 15.019, "b": 8.041, "c": 7.095, "beta": 91.81}, "sites": [["Cd", "4i", 0.1623, 0, 0.4511], ["Tc", "2a", 0, 0, 0], ["I", "4i", 0.1667, 0, 0.8461], ["I", "4i", 0.3331, 0, 0.3412], ["I", "8j", 0.0591, 0.2441, 0.2431]], "relaxed_in": "r²SCAN+rVV10", "starting_structure": "a calculated one from the Alexandria database"}, "ground_state": {"method": "r²SCAN+rVV10", "program": "dft", "energy_above_hull_meV_per_atom": 75, "magnetic_order": "antiferromagnetic"}, "notes_on_the_results": {"notes": ["By Löwdin's projections, I1's p orbital along the axis of Vzz holds 1.94 electrons, and the two across it 1.67 each on average; I2's p orbital along the axis of Vzz holds 1.69 electrons, and the two across it 1.94 each on average; I3's p orbital along the axis of Vzz holds 1.92 electrons, and the two across it 1.68 each on average. These counts move charge from anions to cations, so they compare only between sites with like neighbours, and to about 0.03 electron. In our tests such counts followed large changes of a gradient, but not always those of about 10%.", "Where the asymmetry is near 1, Vzz's sign and axis say little.", "The remaining notes are on the crystal's structure and ground state.", "The ground state's band edges weren't searched for again with spin–orbit coupling, so its gap with that may be too wide."]}, "run_times": {"this_property": ["r²SCAN+rVV10 single point with electric field gradients (22 atoms, 64 k-points, spin-polarised): 51 s on 16 vCPUs (AMD EPYC).", "r²SCAN+rVV10 single point (22 atoms, 64 k-points, spin-polarised): 2.0 min on 16 vCPUs (Intel Xeon).", "Together these used 45 vCPU-minutes."]}}